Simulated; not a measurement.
{"formula": "Pt5Cu6Au", "space_group": "Cmmm", "property": "relaxed structure and formation energy", "method": {"name": "r²SCAN", "program": "dft", "known_error": "On alloys and other crystals with few anions or none in our tests, it missed measured formation enthalpies by 0.05 eV per atom and volumes by 1.5% on average. Its competing phases and elements may have used any of our builds. Put on one zero, their energies agreed within 0.13 meV per atom in nine of ten, but about one magnetic run in fifty ended in another state."}, "notes": ["A learned potential took the relaxation's first steps, and DFT finished it. No distortion of lower symmetry was looked for, except any that an order of spins or orbitals brings, so the crystal may be unstable against one.", "The values with spin–orbit coupling rest on a further run, with no atom moved. All the others leave it out.", "The hull is built from a list of measured and predicted phases of these elements, in the same method. Most of those were relaxed by a learned potential and then loosely by DFT, which in a few left the potential's cell as it was.", "In our tests the cohesive energies of 22 transition metals missed by 0.4 eV per atom on average, and a compound carries its elements' errors in proportion.", "The states at the Fermi level are averaged over about 0.1 eV.", "A label such as Pt1 counts that element's sites, in the structure's order.", "The formation energy is relative to fcc Pt, fcc Cu and fcc Au.", "Our list of phases has no other structure of this formula, so none was compared."], "values": {"formation_energy_eV_per_atom": -0.148, "energy_above_hull_meV_per_atom": 19, "cohesive_energy_eV_per_atom": 4.75, "band_gap_eV": 0.0, "states_at_fermi_level_per_eV_per_atom": 0.49, "unenhanced_sommerfeld_coefficient_mJ_per_K2_per_mol_of_atoms": 1.15, "density_g_per_cm3": 15.78, "volume_Å3_per_atom": 13.63, "magnetic_order": "none", "formation_energy_with_spin_orbit_eV_per_atom": -0.138, "band_gap_with_spin_orbit_eV": 0.0, "states_at_fermi_level_with_spin_orbit_per_eV_per_atom": 0.54, "dimensions_of_bonding": 3, "is_polar": false, "nearest_neighbours_Å": {"Pt–Cu": 2.63, "Cu–Au": 2.66}, "neighbours": {"Pt1": "8 Cu (4 at 2.63 and 4 at 2.65 Å) and 4 Pt at 2.76 Å [cuboctahedron]", "Pt2": "8 Cu at 2.63 Å and 4 Pt (2 at 2.76 and 2 at 2.78 Å) [cuboctahedron]", "Pt3": "8 Cu (2 at 2.63, 4 at 2.66 and 2 at 2.67 Å), 2 Pt at 2.75 Å and 2 Au at 2.78 Å [cuboctahedron]", "Cu1": "6 Pt (4 at 2.63 and 2 at 2.67 Å), 2 Au at 2.66 Å and 4 Cu at 2.78 Å [cuboctahedron]", "Cu2": "7 Pt (4 at 2.63, 1 at 2.65 and 2 at 2.66 Å), 1 Au at 2.67 Å and 4 Cu (2 at 2.74 and 2 at 2.78 Å) [cuboctahedron]", "Au": "8 Cu (4 at 2.66 and 4 at 2.67 Å) and 4 Pt at 2.78 Å [cuboctahedron]"}, "shortest_distances_of_other_pairs_Å": {"Au–Au": 3.91}, "lowest_mixture_of_other_formulas": [{"formula": "PtCu", "space_group": "R-3m", "share_of_atoms": 0.708, "formation_energy_eV_per_atom": -0.184, "structure_is_from": "the Materials Project"}, {"formula": "PtCu2Au2", "space_group": "I4/mmm", "share_of_atoms": 0.208, "formation_energy_eV_per_atom": -0.108, "structure_is_from": "our own calculations"}, {"formula": "PtCu3", "space_group": "Pm-3m", "share_of_atoms": 0.083, "formation_energy_eV_per_atom": -0.158, "structure_is_from": "the Materials Project"}], "energy_above_that_mixture_meV_per_atom": 19}, "structure": {"cell": {"a": 3.914, "b": 11.742, "c": 7.116}, "sites": [["Pt", "2a", 0, 0, 0], ["Pt", "4i", 0, 0.3339, 0], ["Pt", "4j", 0, 0.332, 0.5], ["Cu", "4l", 0, 0.5, 0.2475], ["Cu", "8n", 0, 0.1681, 0.2476], ["Au", "2d", 0, 0, 0.5]], "relaxed_in": "r²SCAN", "before_relaxation": {"source": "a calculated one from the Alexandria database", "space_group": "Cmmm", "cell": {"a": 3.943, "b": 11.789, "c": 7.274}, "sites": [["Pt", "2a", 0, 0, 0], ["Pt", "4i", 0, 0.3339, 0], ["Pt", "4j", 0, 0.3317, 0.5], ["Cu", "4l", 0, 0.5, 0.2473], ["Cu", "8n", 0, 0.1681, 0.2476], ["Au", "2d", 0, 0, 0.5]]}}, "notes_on_the_results": {"notes": ["No lower state came from starting with parallel spins."]}, "run_times": {"relaxation_and_ground_state": ["The learned potential PET-MAD, first guess at the structure, which DFT may not use (12 atoms): 9 s on 4 vCPUs (AMD EPYC).", "r²SCAN single point, 5 runs (12 atoms): from 15 s (225 k-points, light settings) to 41 s (540 k-points) on 4 vCPUs (Intel Xeon), summing to 2.2 min.", "r²SCAN relaxation (12 atoms, 240 k-points, 5 steps): 12 s on 16 vCPUs (AMD EPYC).", "r²SCAN single point with band energies (12 atoms, 300 k-points, bands at 244 k-points): 20 s on 16 vCPUs (AMD EPYC).", "r²SCAN single point with density of states (12 atoms, 108 k-points, 864-point k-mesh for the density of states): 12 s on 16 vCPUs (AMD EPYC).", "r²SCAN+SOC single point with density of states (12 atoms, 108 k-points, 864-point k-mesh for the density of states): 39 s on 16 vCPUs (AMD EPYC).", "Together these used 31 vCPU-minutes."]}}